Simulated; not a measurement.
{"series": "Cu adatoms on metals' bcc (100) faces", "what_changes": "the substrate's metal", "about": "These values are gathered from the members' own records, and the series may have further members that aren't given here. A pair of members is compared in the methods that have both. The methods disagree on it if two put it in opposite orders, each by more than any stated margin, and it's otherwise too close to tell if one is within that margin. Signs are counted likewise. A percentage is null where the mean size is within the margin. Agreement between methods doesn't show that they're right.", "quantities": [{"quantity": "barrier for hopping, in the easiest direction, in eV", "methods_and_checks": ["Plane-wave PAW in the DFT code. Sites and paths were searched on a learned potential that was corrected to each member's first method, and were converged in every semilocal one, while any hybrid's values are single points. A barrier for hopping is the highest saddle on the lowest route that was found from the adatom's lowest site to a copy of it, less that site's energy. On flat faces, mostly of metals, r²SCAN+rVV10's barriers have a median error of 26% against 87 measurements, which misses our mark of 20%."], "members": [{"member": "Fe(100)", "RPBE": 0.485, "r²SCAN+rVV10": 0.649}, {"member": "Nb(100)", "r²SCAN+rVV10": 0.725, "PBEsol": 0.749, "RPBE": 0.541}, {"member": "Mo(100)", "note": "Its own record lists a doubt.", "PBEsol": 0.827, "r²SCAN+rVV10": 0.767, "RPBE": 0.587}, {"member": "Ta(100)", "r²SCAN+rVV10": 0.747, "PBEsol": 0.752, "RPBE": 0.534}, {"member": "W(100)", "note": "Its own record lists a doubt.", "r²SCAN+rVV10": 0.76, "PBEsol": 0.825, "RPBE": 0.506}], "agreement": {"margin": 0.02, "r²SCAN+rVV10 against RPBE": {"on_each_member's_sign": {"agree": 5, "disagree": 0}, "on_each_pair's_order": {"agree": 5, "disagree": 1, "too_close_to_tell": 4}, "mean_difference": 0.199, "mean_absolute_difference_as_percent_of_the_mean_size": 37.5, "mean_absolute_difference_in_changes_between_members_as_percent_of_their_mean_size": 89.1}, "PBEsol against RPBE": {"on_each_member's_sign": {"agree": 4, "disagree": 0}, "on_each_pair's_order": {"agree": 2, "disagree": 2, "too_close_to_tell": 2}, "mean_difference": 0.246, "mean_absolute_difference_as_percent_of_the_mean_size": 45.4, "mean_absolute_difference_in_changes_between_members_as_percent_of_their_mean_size": 142.0}}}, {"quantity": "barrier for exchange with a surface atom, in eV", "methods_and_checks": ["Plane-wave PAW in the DFT code. Sites and paths were searched on a learned potential that was corrected to each member's first method, and were converged in every semilocal one, while any hybrid's values are single points. In an exchange the adatom takes a surface atom's place, and that atom becomes the adatom. On flat faces, mostly of metals, r²SCAN+rVV10's barriers have a median error of 26% against 87 measurements, which misses our mark of 20%."], "members": [{"member": "Fe(100)", "RPBE": 0.639, "r²SCAN+rVV10": 0.833}, {"member": "Nb(100)", "r²SCAN+rVV10": 1.012, "PBEsol": 0.974, "RPBE": 1.038}, {"member": "Mo(100)", "note": "Its own record lists a doubt.", "PBEsol": 1.125, "r²SCAN+rVV10": 1.257, "RPBE": 1.094}], "agreement": {"margin": 0.02, "r²SCAN+rVV10 against RPBE": {"on_each_member's_sign": {"agree": 3, "disagree": 0}, "on_each_pair's_order": {"agree": 3, "disagree": 0}, "mean_difference": 0.11, "mean_absolute_difference_as_percent_of_the_mean_size": 13.8, "mean_absolute_difference_in_changes_between_members_as_percent_of_their_mean_size": 48.4}, "PBEsol against RPBE": {"on_each_member's_sign": {"agree": 2, "disagree": 0}, "on_each_pair's_order": {"agree": 1, "disagree": 0}, "mean_difference": -0.0165, "mean_absolute_difference_as_percent_of_the_mean_size": 4.5, "mean_absolute_difference_in_changes_between_members_as_percent_of_their_mean_size": 169.6}}}, {"quantity": "adsorption energy, in eV", "methods_and_checks": ["Plane-wave PAW in the DFT code. Sites and paths were searched on a learned potential that was corrected to each member's first method, and were converged in every semilocal one, while any hybrid's values are single points. An adsorption energy is from the clean slab and the free atom, and is negative where the atom binds. Against 26 measured adsorption energies of metal atoms, nearly all on metals, r²SCAN+rVV10's median error is 26% (0.53 eV; always guessing the measured median gives 15%), and it binds too strongly in 21. That misses our mark of 10%."], "members": [{"member": "Fe(100)", "RPBE": -2.734, "r²SCAN+rVV10": -3.48}, {"member": "Nb(100)", "r²SCAN+rVV10": -3.906, "PBEsol": -3.943, "RPBE": -3.083}, {"member": "Mo(100)", "note": "Its own record lists a doubt.", "PBEsol": -4.173, "r²SCAN+rVV10": -4.122, "RPBE": -3.197}, {"member": "Ta(100)", "r²SCAN+rVV10": -4.004, "PBEsol": -3.992, "RPBE": -3.141}, {"member": "W(100)", "note": "Its own record lists a doubt.", "r²SCAN+rVV10": -4.326, "PBEsol": -4.313, "RPBE": -3.35}], "agreement": {"margin": 0.02, "all methods": {"on_each_member's_sign": {"agree": 5, "disagree": 0}, "on_each_pair's_order": {"agree": 10, "disagree": 0}}, "r²SCAN+rVV10 against RPBE": {"on_each_member's_sign": {"agree": 5, "disagree": 0}, "on_each_pair's_order": {"agree": 10, "disagree": 0}, "mean_difference": -0.867, "mean_absolute_difference_as_percent_of_the_mean_size": 27.9, "mean_absolute_difference_in_changes_between_members_as_percent_of_their_mean_size": 41.8}, "PBEsol against RPBE": {"on_each_member's_sign": {"agree": 4, "disagree": 0}, "on_each_pair's_order": {"agree": 6, "disagree": 0}, "mean_difference": -0.912, "mean_absolute_difference_as_percent_of_the_mean_size": 28.6, "mean_absolute_difference_in_changes_between_members_as_percent_of_their_mean_size": 55.8}}}, {"quantity": "barrier for hopping, in any other direction, in eV", "methods_and_checks": ["Plane-wave PAW in the DFT code. Sites and paths were searched on a learned potential that was corrected to each member's first method, and were converged in every semilocal one, while any hybrid's values are single points. A barrier for hopping is the highest saddle on the lowest route that was found from the adatom's lowest site to a copy of it, less that site's energy. On flat faces, mostly of metals, r²SCAN+rVV10's barriers have a median error of 26% against 87 measurements, which misses our mark of 20%."], "members": [{"member": "Mo(100)", "note": "Its own record lists a doubt.", "PBEsol": 0.881, "r²SCAN+rVV10": 0.798, "RPBE": 0.587}, {"member": "W(100)", "note": "Its own record lists a doubt.", "r²SCAN+rVV10": 0.814, "PBEsol": 0.858, "RPBE": 0.625}], "agreement": {"margin": 0.02, "all methods": {"on_each_member's_sign": {"agree": 2, "disagree": 0}, "on_each_pair's_order": {"agree": 0, "disagree": 1}}, "r²SCAN+rVV10 against PBEsol": {"on_each_member's_sign": {"agree": 2, "disagree": 0}, "on_each_pair's_order": {"agree": 0, "disagree": 0, "too_close_to_tell": 1}, "mean_difference": -0.0635, "mean_absolute_difference_as_percent_of_the_mean_size": 7.3, "mean_absolute_difference_in_changes_between_members_as_percent_of_their_mean_size": 169.6}, "RPBE against PBEsol": {"on_each_member's_sign": {"agree": 2, "disagree": 0}, "on_each_pair's_order": {"agree": 0, "disagree": 1}, "mean_difference": -0.264, "mean_absolute_difference_as_percent_of_the_mean_size": 30.3, "mean_absolute_difference_in_changes_between_members_as_percent_of_their_mean_size": 265.2}}}]}